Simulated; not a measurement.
{"formula": "Ba4Mg3Zn2", "space_group": "C2/m", "property": "Bader charges", "method": {"name": "r²SCAN, with Bader's analysis of the density", "program": "our DFT code", "known_error": "In our tests on over 100 crystals, our DFT code's and VASP's mean charges of an element differed by 0.01 e in the median, and by about 0.3 e at most, in perchlorates, where our DFT code's match a calculation with all the electrons."}, "notes": ["Sites are numbered by element in the order of the structure's list, and are given only where an element's atoms differ by 0.05 e or more.", "A Bader charge is not an oxidation state: in a salt it's usually smaller, and in an alloy it also counts how the atoms share the space.", "Our own script averages the atoms' charges, and gives any maximum of the density on a bond between two like atoms of a non-metal or metalloid to those atoms.", "The remaining notes are on the crystal's structure and ground state.", "r²SCAN can give a metal moments that are too large, or that the real one lacks, and can choose the wrong order."], "caution": "Some of these results are doubtful; see the notes after them.", "values": {"mean_charges_e": null}, "structure": {"cell": {"a": 18.971, "b": 4.468, "c": 8.464, "beta": 109.47}, "sites": [["Ba", "4i", 0.2339, 0, 0.2011], ["Ba", "4i", 0.4238, 0, 0.6263], ["Mg", "2a", 0, 0, 0], ["Mg", "4i", 0.0932, 0, 0.757], ["Zn", "4i", 0.4064, 0, 0.036]], "relaxed_in": "r²SCAN", "starting_structure": "a calculated one from the Alexandria database"}, "ground_state": {"method": "r²SCAN", "program": "our DFT code", "energy_above_hull_meV_per_atom": 46, "magnetic_order": "ferromagnetic"}, "notes_on_the_results": {"notes": ["A run for this analysis departs from the ground state's: a moment differs by 0.67 μB. So one of the two isn't converged, or they are in different states. For that reason its figures, which follow, don't count as the crystal's values.", "Bader charges, in e, as each element's mean: Ba +0.84, Mg +0.19 and Zn −1.97.", "Where an element's atoms differ, their charges by site are: Ba1 +0.79 to +0.85, Ba2 +0.86, Mg1 +0.80 and Mg2 −0.11.", "The atoms' regions have mean volumes, in Å³, of: Ba 40.8, Mg 29.1 and Zn 43.8.", "The remaining notes are on the crystal's structure and ground state.", "A distortion to a lower symmetry shifts atoms by up to 0.06 Å, which is averaged out in the structure that is given."]}, "run_times": {"this_property": ["Our DFT code, r²SCAN single point with Bader charges, 2 runs (9 atoms, 288 k-points, spin-polarised): 6.5 to 12 min each on 16 vCPUs (AMD EPYC)."]}}